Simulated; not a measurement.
{"formula": "Hf4CuInC2", "space_group": "P-6m2", "property": "optical response and colour of a metal", "method": {"name": "r²SCAN", "program": "dft", "known_error": "In our tests on 21 metals, its reflectance near 633 nm missed the measured one by 4 percentage points in the median, but by 19 to 28 in copper, TiN and AuAl₂, and in an earlier test by 38 in VN."}, "notes": ["The spectrum is that of independent particles, without local fields or spin–orbit coupling. The free electrons' damping isn't calculated, but taken as 0.1 eV. The transitions between bands are smeared by 0.1 eV, and their lifetimes, which would smooth peaks and dips, are left out.", "A reflectance is a flat surface's at normal incidence, and the colour is that of its mirror reflection in daylight. They and ε are means over polarisations. The film is free-standing and has that mean ε, and the sunlight is AM1.5G. The sphere is far smaller than the wavelength, and a value for a range is a mean over photon energy. The dip is the lowest clear local minimum from 390 to 750 nm, and its place is only rough.", "The lowest plasmon is taken as the first energy at which ε₁ rises through zero with an ε₂ under 2, or under 5 if that zero is sharp. The strongest peak of energy loss can lie far higher. Over 8 eV ε₁ often grazes zero, so the plasmon can be many eV wide, and another zero could have counted. Its energy hasn't been tested against measurement."], "structure": {"cell": {"a": 3.286, "c": 14.081}, "sites": [["Hf", "2g", 0, 0, 0.3236], ["Hf", "2h", "1/3", "2/3", 0.1443], ["Cu", "1a", 0, 0, 0], ["In", "1d", "1/3", "2/3", 0.5], ["C", "2i", "2/3", "1/3", 0.238]], "relaxed_in": "r²SCAN", "starting_structure": "a calculated one from the Open Quantum Materials Database"}, "values": {"unscreened_plasma_energy_of_free_electrons_eV": 3.56, "least_unscreened_plasma_energy_over_polarisations_eV": 1.85, "polarisation_of_plasmon_and_onset": "across c", "lowest_plasmon_eV": 15.2, "interband_onset_eV": null, "reflectance_percent": {"450 nm": 41, "550 nm": 37, "633 nm": 52, "650 nm": 52}, "permittivity_at_633_nm": {"ε1": -1.4, "ε2": 13}, "dip_in_reflectance": {"wavelength_nm": 540, "reflectance_percent": 37}, "interband_ε2": {"0.5 eV": 36, "0.75 eV": 31, "1 eV": 45, "1.25 eV": 32, "1.5 eV": 17, "2 eV": 12, "3 eV": 12, "5 eV": 9.4}, "plasmonic_quality_−ε1/ε2_at_633_nm": 0.11, "colour_CIELAB": {"L*": 70, "a*": 10, "b*": 0, "C*": 10}, "sunlight_absorbed_by_an_opaque_piece_percent": 46, "daylight_through_a_10_nm_film_percent": 39, "width_of_hyperbolic_range_eV": 0.0, "absorption_of_a_small_sphere_in_water_um2_per_um3": {"400 to 700 nm": 17, "700 to 1350 nm": 6.1}, "mean_interband_ε2_from_800_to_2500_nm": 32}, "ground_state": {"method": "r²SCAN", "program": "dft", "energy_above_hull_meV_per_atom": 105, "magnetic_order": "none"}, "notes_on_the_results": {"notes": ["The free electrons' plasma energy is 3.56 eV (4.2 across c and 1.8 along c). The plasmon is given for light polarised across c, where the crystal conducts best. That polarisation's ε₁ first rises through zero at 0.68 eV, but with an ε₂ of 28 that is too damped to count as a plasmon. The lowest zero that is sharp, or has little loss, is the plasmon at 15.20 eV.", "Up to 8 eV, the mean ε₂ of the transitions between bands has local peaks of 45 at 1.0 eV and 13 at 3.3 eV. For light polarised across c, the ε₂ of the transitions between bands is already over 1 at 0.3 eV, the lowest energy that is looked at, so no onset is given. A clear window, in which it stays under 1 just above the plasmon, is looked for only where the plasmon lies under 5 eV.", "At 633 nm, by axis, ε is −5.7 + 13i across c and 7.1 + 13i along c. Depending on the polarisation, it reflects 57% across c and 41% along c, a contrast of 16 points.", "Between 0.5 and 5 eV, a small sphere of it in water absorbs with its most prominent peak at 2.14 eV, where its cross-section for each volume is 21 μm² per μm³ and ε is −1.2 + 8.7i for the polarisation that absorbs most. By 5 eV that cross-section has risen further, to 49. The sphere's plasmon needs ε₁ near −3.5 and a small ε₂.", "From 3.71 eV to 4.41 eV, ε₁ is negative for one polarisation and positive for another, and that is the widest of several such stretches. But to count as hyperbolic it has to be larger in size than ε₂ in both, and no such range is 0.05 eV wide. Within that stretch it comes nearest at 3.92 eV, where ε is −2.3 + 10i across c and 3.9 + 9.8i along c."]}, "run_times": {"this_property": ["r²SCAN single point with independent-particle optics (8 atoms, 507 k-points, 133 bands, k·p interpolation between the k-points): 78 s on 4 vCPUs (AMD EPYC)."]}}